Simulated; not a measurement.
{"formula": "PbPdF5", "space_group": "C2/c", "property": "magnetic ground state among collinear orders", "method": {"name": "r²SCAN", "program": "dft", "known_error": "On insulators without a U in our tests, it told rightly whether a magnet has a net moment or is an antiferromagnet in 124 of 135, missed measured ordered moments by 0.4 μB on average, and gave an order to 9 of 22 that really have none. Its competing phases and elements may have used any of our builds. Put on one zero, their energies agreed within 0.13 meV per atom in nine of ten, but about one magnetic run in fifty ended in another state."}, "notes": ["The moments are spins alone, and a site's is that within a sphere whose radius is about 0.4 of its atom's shortest bond.", "The values with spin–orbit coupling rest on a further run, with no atom moved and the spins started along c. All the others leave it out."], "caution": "Some of these results are doubtful; see the notes after them.", "structure": {"cell": {"a": 8.591, "b": 5.899, "c": 8.674, "beta": 111.57}, "sites": [["Pb", "4e", 0, 0.483, 0.25], ["Pd", "4a", 0, 0, 0], ["F", "4e", 0, 0.0625, 0.25], ["F", "8f", 0.1, 0.3039, 1.0328], ["F", "8f", 0.21, 0.1501, 0.624]], "relaxed_in": "r²SCAN", "starting_structure": "a calculated one from the Alexandria database"}, "values": {"magnetic_order": "antiferromagnetic", "kind_of_order_is_decided_in_this_method": true, "net_moment_μB_per_formula_unit": 0.0, "site_moments_μB": {"Pd": [0.49, -0.49]}, "with_spin_orbit": {"sizes_of_spin_moments_μB": {"Pd": 0.48}}, "without_it_on_the_same_k_points": {"sizes_of_spin_moments_μB": {"Pd": 0.49}}, "list_of_orders": [{"order": "spins opposed in all of the Pd–Pd pairs at 4.33 Å and all at 5.19 Å", "energy_meV_per_magnetic_atom": -77}, {"order": "the ground state's order (spins opposed in all of the Pd–Pd pairs at 4.33 Å and none at 5.19 Å)", "energy_meV_per_magnetic_atom": -77}, {"order": "spins opposed in all of the Pd–Pd pairs at 4.33 Å and half at 5.19 Å", "energy_meV_per_magnetic_atom": -77}, {"order": "no moments", "energy_meV_per_magnetic_atom": 0}]}, "ground_state": {"method": "r²SCAN", "program": "dft", "energy_above_hull_meV_per_atom": 15}, "notes_on_the_results": {"notes": ["By their coarse meshes of k-points, the list's energies can be several meV off.", "The crystal's relaxation moved far from the starting structure.", "Spins are opposed in all of the Pd–Pd pairs at 4.34 Å and in none at 5.21 Å. The spins form alternating (001) layers, 4.0 Å apart. The pairs that F bridges at over 140° are Pd–F–Pd at 4.34 Å (161°), all opposed.", "This is the lowest state found from 12 collinear starts. The list's distances and energies, per Pd, are from rougher runs with fewer k-points, on the structure relaxed from parallel spins. With the two compared states relaxed and with the full k-points, this state lies 85 meV per Pd below the state without moments. The list leaves out further states, from +2.4 up. In the list, the state at 0 is a metal.", "Without a U, the gap in r²SCAN of a compound with moments on an open d shell can be several times too narrow."]}}